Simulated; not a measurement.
{"formula": "CaI2·2H2O", "space_group": "C2/m", "property": "orbital make-up of the electronic states", "method": {"name": "r²SCAN+rVV10, with Löwdin's projections of the states", "program": "our DFT code", "known_error": "In our tests on 61 crystals, our DFT code and VASP agreed within 0.05 eV on a centre and 1 point on a share nine times in ten, but another choice of orbitals often changes a share by 10 to 60% of itself, and typically moves a centre by 0.1 eV, or by 0.3 for an early metal's d and 0.7 for a metal's p."}, "notes": ["Our DFT code projects the states on free atoms' orbitals, made orthogonal by Löwdin's method, and our own script averages over energy, so counts and shares are approximate.", "A shell's centre is the mean energy of the middle 80% of its filled states, over all its element's atoms, and its marks are the means around their 10% and 90% points. Its count includes its share of the bonds, so a formally empty shell has one too.", "What a shell has below the lowest energy that is counted, as in the 2s bands of N, O and F, is left out, so its count can be short.", "Energies are from the valence-band top, and states are counted down to −12 eV. A shell may have gaps between its marks, so its centre is a mean and needn't be a level. Weight in a distant band can pull a mark far out, and the centre too.", "The shares of the highest filled and the lowest empty state are means over any states that are degenerate with them. Those within 0.3 eV can differ, since a flatter band nearby can outweigh that state.", "The rest of the states lies in shells that aren't named, such as most elements' outer s, or in no orbital, as between the atoms. At the lowest empty state it is so large that the named shells are a poor description. Most metals' empty p shells aren't projected on, so their neighbours' counts and shares take in part of that weight.", "The empty d shell of Ca is projected on for the shares, and not for the counts.", "The d shell of Ca is wide enough to take in part of the neighbours' states, so its weight in the filled states can be too high.", "These states are calculated without spin–orbit coupling, which would split I 5p.", "The remaining notes are on the crystal's structure and ground state.", "The gap in r²SCAN+rVV10 is typically 20 to 30% too narrow, by our tests.", "With spin–orbit coupling a gap in r²SCAN+rVV10 is usually too narrow, so it needn't be nearer the real one than the gap without."], "structure": {"cell": {"a": 8.577, "b": 9.366, "c": 4.432, "beta": 97.47}, "sites": [["Ca", "2a", 0, 0, 0], ["O", "4g", 0, 0.2458, 0], ["H", "8j", 0.0679, 0.3085, 0.1341], ["I", "4i", 0.2598, 0, 0.5565]], "relaxed_in": "r²SCAN+rVV10", "starting_structure": "a calculated one, made by putting other elements into a structure from the Materials Project or the Crystallography Open Database and relaxing it with the learned potential PET-OMat"}, "values": {"filled_shells": {"O 2p": {"electrons_per_atom": 5.1, "centre_eV": -4.86, "lower_mark_eV": -8.2, "upper_mark_eV": -2.4}, "H 1s": {"electrons_per_atom": 0.4, "centre_eV": -7.71, "lower_mark_eV": -8.8, "upper_mark_eV": -3.8}, "I 5p": {"electrons_per_atom": 5.7, "centre_eV": -0.88, "lower_mark_eV": -1.7, "upper_mark_eV": -0.3}}, "shares_within_0.3_eV_of_the_valence_band_top_percent": {"I 5p": 95, "O 2p": 2, "Ca 3d": 2, "H 1s": 1, "the rest": 1}, "shares_within_0.3_eV_of_the_conduction_band_bottom_percent": {"Ca 3d": 70, "H 1s": 5, "I 5p": 3, "the rest": 22}, "shares_of_the_highest_filled_state_percent": {"I 5p": 99, "the rest": 1}, "shares_of_the_lowest_empty_state_percent": {"H 1s": 24, "Ca 3d": 5, "I 5p": 2, "O 2p": 1, "the rest": 68}}, "ground_state": {"method": "r²SCAN+rVV10", "program": "our DFT code", "energy_above_hull_meV_per_atom": 3, "magnetic_order": "none"}, "run_times": {"this_property": ["Our DFT code, r²SCAN+rVV10 single point with density of states, 2 runs (9 atoms, 96 k-points, 1,053-point k-mesh for the density of states): 16 to 19 s each on 16 vCPUs (Intel Xeon).", "Of these, the runs added for the analysis of the shells (methods run: r²SCAN+rVV10) used 4.3 vCPU-minutes.", "Of these, the runs added for the analysis of the band edges (methods run: r²SCAN+rVV10) used 5.1 vCPU-minutes.", "A calculation may also rest on runs that weren't added for it."]}}